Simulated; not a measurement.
{"material": "amorphous SiO₂/largely crystalline HfO₂ with an oxide layer of 50% Ga and 50% Sc, at 3.6×10¹⁴ cations/cm²", "family": "thinner and thicker dipole layers between amorphous silica and largely crystalline hafnia", "design": {"dopant": "Sc", "codopant": "Ga", "share": 50, "cations": 4}, "added_cations_1e14_per_cm2": {"Ga": 1.81, "Sc": 1.81}, "method": "Learned potentials made this structure. NEP89 quenched the two films, and PET-MAD relaxed them, and then, with every mass set to 25 u, melted the middle of the stack at 5000 K, held it at 3200 K for 4.5 ps, cooled it to 1400 K in 9 ps and then to 100 K, and relaxed it. r²SCAN at 500 eV (PAW, Γ point, dipole correction) then relaxed it for up to 12 steps, towards 0.12 eV/Å. Atoms tagged 0 stayed where the potentials put them, and those tagged 2 moved as one body. The undoped stacks' and crystalline oxides' values were calculated beforehand in the DFT code, with the same PAW files. A threshold shift is the vacuum step of a blank, which is the same stack with a layer of HfO₂, less this stack's. The blank's layer has as many cations as this one. What HSE06 adds to the blank is taken from a blank with eight. No cell was tested for whether bonds still join the silica to the hafnia.", "check_against_measurements": "At this dose the method failed its check. With La, Al and Y, mean shifts from the blank were 0.165 V off, where predicting no shift gives 0.166, though the three came out in the measured order. From the stack with no layer, which wasn't the check's zero, they were 0.05 V off. The measured values were interpolated or scaled from other doses, and the other elements and quantities are unchecked at this one. No measured shift was compared for Ga. Measured with Sc alone, in other stacks: −0.05 V for a whole film of its oxide, with fixed charge taken out (Adachi et al., ECS Transactions 11(4), 157, 2007).", "limits": "There is no silicon channel, gate metal or fixed charge, and the layer was put at the interface by hand. The potentials have no explicit long-range electrostatics. PET-MAD's energies favour large dipoles more than r²SCAN's do, so it probably exaggerates differences between layers. The slab's free faces can set its gap. The melt's height is fixed by an assumed volume for each oxide, which the added thickness mostly repeats.", "note": "This is one small glass. Its step scatters from glass to glass by 0.6 to 1.2 V, depending on the layer, so only the mean of many is a prediction. A state's shares are as the DFT code divides it among the atoms, and another division would give other shares.", "zero_of_the_shifts": "The blank only adds HfO₂ to HfO₂, which should shift nothing, yet its vacuum step lies 0.21 ± 0.05 V from that of the stack with no layer, for an unknown cause. So the zero of these shifts is unsure by about that much, and those from the blank were mostly more negative than the measured ones. This layer's mean shift is negative from the blank and positive from the stack with no layer, so the calculation doesn't show which way it moves a threshold.", "threshold_shift_of_all_cells_V": {"mean": -0.055, "standard_error": 0.077, "cells": 127, "mean_from_the_stack_with_no_layer": 0.153}, "r2SCAN": {"vacuum_step_hafnia_less_silica_eV": 0.229, "slab_gap_eV": 1.914, "highest_filled_state_shares": {"O": 0.95, "Si": 0.0, "Hf": 0.05, "Sc": 0.0, "Ga": 0.0}, "lowest_empty_state_shares": {"O": 0.4, "Si": 0.58, "Hf": 0.0, "Sc": 0.0, "Ga": 0.02}, "threshold_shift_V": -1.477, "largest_force_left_eV_per_angstrom": 0.092, "dopants": {"Ga": {"effective_coordination_number": 3.93, "oxygen_bond_angstrom": 1.859, "share_of_its_oxygens_on_Si": 0.62, "share_of_its_oxygens_on_Hf": 0.5}, "Sc": {"effective_coordination_number": 4.22, "oxygen_bond_angstrom": 2.056, "share_of_its_oxygens_on_Si": 0.7, "share_of_its_oxygens_on_Hf": 0.4}}, "Si_O_Si_bridges": 39, "oxygens_on_one_Si": 17, "O_O_bonds": 0}, "structure_from_the_learned_potentials": {"cell_angstrom": [10.5, 10.5, 28.0], "elements": "O O O O O O O O O O Si O O Si O Si O Si Si Si O O Si O Si Si O O O O O O O O O Si Si Si Si O O O O Si Si Si Si O O O O O O Si O Si Si Si O Si Si O O O Si O O O O O O O Hf O O Hf O O O Hf Hf O Hf O Hf Hf Hf Hf O Hf O O Hf O O O Hf Hf Hf O O O O O O O O O O O O Hf Hf O Hf Hf O O O Hf O O Hf O O O O O Hf O O O O O O Hf O O Hf O O O O Hf O O Sc Ga O Sc O O Ga O", "tags": "0000001010011001100101110011100000010111111100110101001010111010101111111112112222111122112121221122222111122212112212111111212121221221221122221111111111", "positions_angstrom": [[5.554, 1.892, 6.391], [6.562, 4.452, 5.883], [10.26, 9.547, 7.828], [0.335, 1.472, 8.947], [4.855, 10.169, 7.756], [3.696, 0.195, 5.415], [7.299, 4.752, 14.987], [0.95, 10.071, 5.502], [2.703, 2.252, 16.927], [6.982, 8.707, 7.856], [5.445, 3.518, 6.685], [5.934, 6.635, 12.837], [4.8, 0.782, 11.342], [2.313, 3.588, 6.319], [0.058, 5.784, 8.094], [3.402, 7.142, 9.677], [3.041, 7.663, 17.171], [0.138, 5.9, 6.48], [1.889, 1.726, 8.551], [4.999, 7.878, 13.502], [4.656, 7.613, 8.661], [2.292, 5.975, 9.302], [1.232, 2.458, 16.061], [6.495, 5.677, 10.301], [2.177, 0.62, 5.875], [10.296, 10.442, 9.157], [0.253, 4.012, 9.956], [3.172, 2.554, 12.225], [9.343, 1.986, 11.195], [8.821, 9.131, 5.798], [3.919, 3.954, 6.227], [5.776, 3.847, 8.275], [0.394, 7.495, 6.13], [2.238, 0.575, 7.483], [6.264, 9.827, 5.615], [5.947, 10.167, 11.518], [7.304, 8.705, 6.243], [4.23, 3.463, 13.053], [0.71, 5.559, 9.568], [3.479, 7.388, 13.271], [10.262, 9.698, 10.505], [9.075, 4.541, 11.863], [2.562, 8.49, 9.983], [5.44, 5.737, 11.519], [7.601, 5.665, 6.325], [6.919, 4.729, 9.079], [8.584, 1.216, 12.446], [5.476, 9.194, 12.71], [7.612, 5.646, 7.948], [4.158, 6.512, 10.949], [9.173, 5.46, 5.879], [1.286, 1.846, 19.03], [2.057, 3.175, 7.866], [10.387, 9.056, 6.286], [2.135, 0.201, 11.831], [5.102, 0.3, 6.271], [9.947, 5.862, 12.308], [5.566, 8.991, 8.621], [8.059, 3.667, 9.606], [3.263, 1.253, 11.312], [9.316, 3.537, 10.64], [7.103, 7.134, 5.788], [1.075, 8.481, 12.881], [1.957, 2.213, 5.453], [2.249, 8.179, 13.978], [1.336, 4.87, 5.969], [5.982, 9.362, 10.119], [8.895, 6.772, 13.104], [5.172, 4.225, 11.952], [0.094, 6.444, 10.822], [2.872, 1.598, 9.782], [8.199, 8.548, 15.304], [1.853, 5.198, 14.809], [7.936, 2.245, 13.458], [1.63, 7.209, 15.135], [1.32, 7.288, 21.053], [8.294, 7.021, 19.021], [6.676, 6.762, 16.925], [8.319, 5.922, 22.529], [10.07, 4.623, 22.157], [4.822, 2.039, 21.056], [4.822, 5.919, 22.525], [10.135, 5.56, 18.501], [8.36, 4.56, 18.292], [9.086, 10.316, 15.364], [8.209, 8.078, 17.34], [6.568, 9.872, 22.155], [6.572, 4.626, 22.156], [3.391, 4.555, 13.837], [6.493, 0.97, 17.966], [6.568, 8.399, 20.763], [1.231, 7.193, 18.892], [1.319, 2.037, 21.057], [10.01, 6.963, 16.975], [1.318, 8.728, 22.578], [8.317, 0.67, 22.532], [4.982, 8.288, 17.096], [10.176, 0.783, 18.459], [10.067, 9.873, 22.156], [3.07, 3.149, 20.771], [10.07, 3.149, 20.769], [8.316, 8.729, 22.575], [4.823, 3.479, 22.582], [1.456, 9.974, 18.127], [6.707, 9.408, 17.763], [0.768, 3.998, 15.933], [4.784, 4.58, 18.487], [4.816, 0.67, 22.528], [10.07, 8.399, 20.766], [3.069, 8.4, 20.766], [10.454, 1.603, 16.628], [8.319, 7.287, 21.05], [2.996, 5.912, 18.387], [3.264, 5.036, 16.494], [4.818, 7.288, 21.051], [3.071, 4.623, 22.158], [1.38, 4.695, 18.514], [1.32, 5.918, 22.526], [4.34, 10.159, 17.406], [6.629, 5.495, 18.525], [4.904, 7.146, 18.86], [5.761, 2.618, 16.759], [1.105, 8.334, 16.995], [9.441, 9.669, 17.46], [8.32, 3.48, 22.582], [8.268, 1.531, 18.826], [10.067, 5.87, 20.57], [7.426, 0.257, 11.79], [8.32, 2.037, 21.057], [1.583, 1.931, 14.591], [1.319, 3.477, 22.585], [3.062, 0.621, 20.571], [9.614, 0.33, 13.393], [3.07, 5.872, 20.571], [10.065, 0.621, 20.572], [3.014, 0.781, 18.435], [4.819, 8.727, 22.579], [6.567, 0.621, 20.571], [6.872, 2.854, 15.009], [4.798, 1.727, 18.948], [1.316, 0.669, 22.53], [6.571, 5.871, 20.568], [6.572, 3.15, 20.768], [3.068, 9.874, 22.156], [0.691, 5.401, 13.213], [2.862, 9.567, 14.476], [1.334, 0.196, 13.846], [4.174, 3.501, 17.067], [5.169, 2.632, 14.047], [7.49, 6.609, 14.456], [0.465, 9.624, 15.43], [7.599, 1.061, 16.073], [1.402, 9.05, 11.219], [5.429, 7.903, 15.043]]}, "structure_after_r2SCAN": {"cell_angstrom": [10.5, 10.5, 28.0], "elements": "O O O O O O O O O O Si O O Si O Si O Si Si Si O O Si O Si Si O O O O O O O O O Si Si Si Si O O O O Si Si Si Si O O O O O O Si O Si Si Si O Si Si O O O Si O O O O O O O Hf O O Hf O O O Hf Hf O Hf O Hf Hf Hf Hf O Hf O O Hf O O O Hf Hf Hf O O O O O O O O O O O O Hf Hf O Hf Hf O O O Hf O O Hf O O O O O Hf O O O O O O Hf O O Hf O O O O Hf O O Sc Ga O Sc O O Ga O", "tags": "0000001010011001100101110011100000010111111100110101001010111010101111111112112222111122112121221122222111122212112212111111212121221221221122221111111111", "positions_angstrom": [[5.554, 1.892, 6.391], [6.562, 4.452, 5.883], [10.26, 9.547, 7.828], [0.335, 1.472, 8.947], [4.855, 10.169, 7.756], [3.696, 0.195, 5.415], [7.249, 4.934, 14.954], [0.95, 10.071, 5.502], [2.62, 2.492, 16.915], [6.982, 8.707, 7.856], [5.445, 3.518, 6.685], [5.921, 6.768, 12.833], [4.839, 0.914, 11.296], [2.313, 3.588, 6.319], [0.058, 5.784, 8.094], [3.405, 7.181, 9.698], [2.957, 7.946, 17.182], [0.138, 5.9, 6.48], [1.889, 1.726, 8.551], [4.969, 8.007, 13.493], [4.656, 7.613, 8.661], [2.28, 6.038, 9.309], [1.183, 2.657, 16.01], [6.481, 5.704, 10.283], [2.177, 0.62, 5.875], [10.296, 10.442, 9.157], [0.263, 4.079, 9.988], [3.184, 2.686, 12.171], [9.344, 2.093, 11.231], [8.821, 9.131, 5.798], [3.919, 3.954, 6.227], [5.776, 3.847, 8.275], [0.394, 7.495, 6.13], [2.238, 0.575, 7.483], [6.264, 9.827, 5.615], [5.948, 10.266, 11.487], [7.304, 8.705, 6.243], [4.217, 3.565, 13.065], [0.702, 5.624, 9.584], [3.439, 7.519, 13.295], [10.332, 9.72, 10.511], [9.081, 4.661, 11.875], [2.607, 8.551, 10.011], [5.463, 5.817, 11.539], [7.601, 5.665, 6.325], [6.919, 4.729, 9.079], [8.552, 1.335, 12.459], [5.423, 9.307, 12.664], [7.612, 5.646, 7.948], [4.155, 6.552, 10.971], [9.173, 5.46, 5.879], [1.169, 2.153, 19.016], [2.057, 3.175, 7.866], [10.387, 9.056, 6.286], [2.194, 0.294, 11.852], [5.102, 0.3, 6.271], [9.943, 5.995, 12.312], [5.566, 8.991, 8.621], [8.074, 3.709, 9.621], [3.293, 1.356, 11.302], [9.325, 3.633, 10.675], [7.103, 7.134, 5.788], [1.063, 8.63, 12.913], [1.957, 2.213, 5.453], [2.221, 8.323, 14.023], [1.336, 4.87, 5.969], [5.978, 9.426, 10.102], [8.881, 6.901, 13.104], [5.223, 4.315, 12.01], [0.074, 6.54, 10.801], [2.883, 1.63, 9.766], [8.136, 8.826, 15.292], [1.875, 5.385, 14.807], [7.882, 2.348, 13.477], [1.572, 7.379, 15.173], [1.197, 7.627, 21.052], [8.179, 7.341, 19.019], [6.607, 7.034, 16.909], [8.197, 6.261, 22.528], [9.947, 4.962, 22.156], [4.699, 2.378, 21.055], [4.699, 6.258, 22.524], [10.018, 5.89, 18.516], [8.26, 4.873, 18.311], [9.03, 10.591, 15.373], [8.112, 8.377, 17.326], [6.445, 10.211, 22.154], [6.45, 4.965, 22.155], [3.392, 4.673, 13.838], [6.38, 1.252, 17.989], [6.446, 8.738, 20.762], [1.115, 7.508, 18.894], [1.196, 2.376, 21.056], [9.9, 7.254, 16.97], [1.196, 9.067, 22.577], [8.195, 1.009, 22.531], [4.898, 8.578, 17.091], [10.071, 1.088, 18.456], [9.945, 10.212, 22.155], [2.948, 3.488, 20.77], [9.947, 3.488, 20.768], [8.194, 9.068, 22.574], [4.7, 3.818, 22.581], [1.347, 10.264, 18.128], [6.614, 9.695, 17.758], [0.728, 4.193, 15.844], [4.686, 4.902, 18.535], [4.694, 1.009, 22.526], [9.947, 8.738, 20.765], [2.947, 8.739, 20.764], [10.382, 1.826, 16.572], [8.196, 7.626, 21.049], [2.896, 6.204, 18.388], [3.209, 5.265, 16.515], [4.696, 7.626, 21.05], [2.948, 4.962, 22.157], [1.265, 5.025, 18.464], [1.198, 6.257, 22.525], [4.26, 10.444, 17.453], [6.538, 5.815, 18.543], [4.826, 7.476, 18.848], [5.703, 2.917, 16.776], [1.017, 8.604, 17.008], [9.355, 9.958, 17.452], [8.198, 3.819, 22.581], [8.16, 1.827, 18.818], [9.944, 6.209, 20.569], [7.424, 0.356, 11.77], [8.197, 2.376, 21.056], [1.568, 2.09, 14.562], [1.196, 3.816, 22.584], [2.94, 0.96, 20.57], [9.605, 0.479, 13.385], [2.947, 6.211, 20.57], [9.943, 0.96, 20.571], [2.898, 1.058, 18.45], [4.697, 9.066, 22.578], [6.444, 0.96, 20.57], [6.807, 3.029, 15.017], [4.662, 2.087, 18.924], [1.194, 1.008, 22.529], [6.449, 6.21, 20.567], [6.45, 3.489, 20.767], [2.946, 10.214, 22.155], [0.718, 5.583, 13.19], [2.824, 9.708, 14.533], [1.303, 0.34, 13.85], [4.104, 3.736, 17.179], [5.124, 2.698, 14.053], [7.483, 6.802, 14.491], [0.4, 9.849, 15.43], [7.521, 1.309, 16.105], [1.472, 9.14, 11.257], [5.381, 8.106, 15.028]]}, "run_times": ["melt and quench of 2 cells with the learned potential PET-MAD, 64 runs (154 atoms): 1,962 to 5,348 s each on 4 vCPUs (AMD EPYC, Intel Xeon).", "r²SCAN relaxation, 128 runs (154 atoms): 89 to 797 s each on 16 vCPUs (AMD EPYC, Intel Xeon).", "HSE06 single point, 4 runs (154 atoms): 390 to 873 s each on 16 vCPUs (AMD EPYC, Intel Xeon)."]}